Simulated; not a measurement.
{"formula": "EuIF", "space_group": "P4/nmm", "property": "magnetocrystalline anisotropy and orbital moments", "method": {"name": "r²SCAN with spin–orbit coupling, in the projected form, by second variation, and then self-consistently", "program": "dft", "known_error": "On insulators of Gd and Eu in our tests, the results that passed our checks missed the measured anisotropy by up to 0.4 meV for each such atom. r²SCAN has no unique form for spins that can tilt. On 60 random magnets with small cells, in the DFT code but with older PAW data and coarser k-meshes, the spin–orbit part in its multicollinear form, which we trust less, differed from the projected form's by a median of 21%, and had the other sign for 6."}, "notes": ["These values belong to the calculated collinear order, which may well not be the real one, and another order would have others.", "A half-filled f shell has next to no orbital moment, so its own anisotropy is small. In our tests on gadolinium and on compounds of it and of europium, the results that passed our checks missed the measured anisotropy by up to 0.4 meV for each such atom in insulators, in r²SCAN, and by up to 1.8 in metals, in PBEsol. Semilocal functionals put europium's filled f levels too high, so where they come near the Fermi level the miss can be larger. In our tests on its compounds they mostly came so near that no result passed them.", "The anisotropy is for 0 K, and includes the dipolar energy. We haven't tested the orbital moments against measurements.", "The remaining notes are on the crystal's structure and ground state.", "r²SCAN can make the volume of a compound of divalent Eu 5% too small.", "r²SCAN puts europium's filled 4f states too high, so the real gap may be much wider than r²SCAN's.", "With spin–orbit coupling a gap in r²SCAN+rVV10 is usually too narrow, so it needn't be nearer the real one than the gap without.", "r²SCAN+rVV10 can choose the wrong magnetic order, or give one to a crystal that really has none."], "caution": "Some of these results are doubtful; see the notes after them.", "structure": {"origin_choice": 2, "cell": {"a": 4.197, "c": 8.772}, "sites": [["Eu", "2c", 0.25, 0.25, 0.1547], ["I", "2c", 0.25, 0.25, 0.6678], ["F", "2a", 0.75, 0.25, 0]], "relaxed_in": "r²SCAN+rVV10", "starting_structure": "a calculated one from the Alexandria database"}, "values": {"anisotropy_constant_MJ_per_m3": 0.37, "anisotropy_energy_meV_per_magnetic_atom": 0.18, "easy_axis": "c", "direction_is_clear_of_the_known_error": false, "spin_magnetisation_T": 1.06, "orbital_moments_μB": {"spins along c": {"Eu": -0.009, "I": 0.004}, "spins along a": {"Eu": -0.004, "I": 0.003}}}, "ground_state": {"method": "r²SCAN+rVV10", "program": "dft", "energy_above_hull_meV_per_atom": 0, "magnetic_order": "ferromagnetic", "kind_of_order_is_decided_in_this_method": false}, "notes_on_the_results": {"notes": ["Spin–orbit coupling is added to the collinear state by second variation, and then self-consistently. In r²SCAN the spin moments within atomic spheres are Eu 6.77 μB. Without spin–orbit coupling, and on a rough k-mesh, the gap is about 1.4 eV. With the coupling, the narrowest in the self-consistent runs is 1.11 eV.", "The easy axis comes out as c. Spins at right angles to it, along a, cost 0.179 meV per magnetic atom more, so K = 0.372 MJ/m³. K is less than semilocal functionals can miss by for half-filled f shells, so which direction is easier isn't settled.", "In meV per magnetic atom, the energy along a less that along c is made of +0.247 from spin–orbit coupling in second variation, +0.014 from making it self-consistent and −0.082 from the dipolar fields between the atoms (without a sample's shape). Half the change in each element's spin–orbit energy is Eu +0.231, I +0.010, F +0.002. That splits what two elements cause together equally between them, and would add up to the first part if second order were exact.", "Orbital moments are means over a site's atoms, projected on orthogonalised (Löwdin) atomic orbitals, in second variation, and positive where parallel to the atom's spin.", "The anisotropy field 2|K|/M would be 0.89 T and the hardness 0.65, but no field, magnetic hardness or energy product is given as a value, since K's sign isn't settled.", "The dipolar part is summed over the spin density of the run without spin–orbit coupling. It leaves out each atom's field on itself, taking an atom to be all the points that lie nearest to it. With touching spheres as the atoms, it would be −0.081 meV per magnetic atom, in place of −0.082.", "In its projected form, r²SCAN sees the spin density only along the direction that is being tested, so a tilt of the spins away from that direction has no exchange field.", "The finest k-mesh has 512 points, with a smearing of 0.05 eV. The directions are compared by their free energies at that smearing. The PAW data and the cutoff, of 627 eV, are the defaults of the DFT code.", "The remaining notes are on the crystal's structure and ground state.", "The magnetic order is undecided, since the lowest states are too close to rank with confidence.", "The gap depends on the order: in r²SCAN+rVV10 and on the same k-points, another state, with opposed spins and no net moment, has a gap that is 0.16 eV wider."]}, "run_times": {"this_property": ["r²SCAN single point (6 atoms, 64 k-points, spin-polarised): 6 s on 8 vCPUs (Intel Xeon).", "NumPy and SciPy, dipolar sum over the spin density: 3 s on 8 vCPUs (Intel Xeon).", "r²SCAN single point with force-theorem magnetic anisotropy, continued from the converged state, 2 runs (6 atoms, 64 k-points, spin-polarised): 12 s and 30 s (512-point k-mesh for the non-self-consistent bands) on 8 vCPUs (Intel Xeon).", "r²SCAN+SOC single point, 2 runs (6 atoms, 512 k-points, non-collinear): 48 to 75 s each on 8 vCPUs (Intel Xeon).", "Together these used 23 vCPU-minutes."]}}